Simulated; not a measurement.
{"formula": "Ba3Au2Sn2", "space_group": "C2/m", "property": "band gap", "method": {"name": "HSE06, without phonons or spin–orbit coupling", "program": "dft", "known_error": "In our tests HSE06 closed several narrow gaps, of up to 0.3 eV, and an optical one of 0.75 eV. A zero can also be false where the real crystal has a lower symmetry."}, "structure": {"cell": {"a": 12.421, "b": 4.974, "c": 8.436, "beta": 110.21}, "sites": [["Ba", "2a", 0, 0, 0], ["Ba", "4i", 0.183, 0, 0.6562], ["Au", "4i", 0.3113, 0, 0.0736], ["Sn", "4i", 0.4722, 0, 0.6536]], "relaxed_in": "r²SCAN", "starting_structure": "a calculated one from the Alexandria database"}, "values": {"band_gap_eV": 0.0, "band_gap_with_spin_orbit_eV": null}, "ground_state": {"method": "r²SCAN", "program": "dft", "energy_above_hull_meV_per_atom": 48, "band_gap_eV": 0.0, "band_gap_with_spin_orbit_eV": 0.0, "magnetic_order": "none"}, "notes_on_the_results": {"notes": ["HSE06 with spin–orbit coupling wasn't run, since so plain a metal would have no gap with it either."]}, "run_times": {"this_property": ["HSE06 single point with band energies (7 atoms, 72 k-points, bands at 9 k-points): 21 s on 16 vCPUs (AMD EPYC)."]}}